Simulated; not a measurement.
{"formula": "VRu4Si3", "space_group": "P4/mmm", "property": "altermagnetism and spin splitting", "method": {"name": "r²SCAN", "program": "dft", "known_error": "Its classing of a given order agreed with a second analysis for all 137 antiferromagnets in our tests, so it is as sure as the calculated order and structure."}, "notes": ["The remaining notes are on the crystal's structure and ground state.", "r²SCAN can give a metal moments that are too large, or that the real one lacks, and can choose the wrong order."], "structure": {"cell": {"a": 4.142, "c": 5.863}, "sites": [["V", "1a", 0, 0, 0], ["Ru", "4i", 0, 0.5, 0.2579], ["Si", "1b", 0, 0, 0.5], ["Si", "1c", 0.5, 0.5, 0], ["Si", "1d", 0.5, 0.5, 0.5]], "relaxed_in": "r²SCAN", "starting_structure": "a calculated one from the Alexandria database"}, "values": {"is_altermagnet": false, "largest_spin_moment_within_a_sphere_μB": 1.11}, "ground_state": {"method": "r²SCAN", "program": "dft", "energy_above_hull_meV_per_atom": 11, "magnetic_order": "antiferromagnetic"}, "notes_on_the_results": {"notes": ["In the calculated order, spins are opposed in all of the V–V pairs at 4.14 Å and in 1/3 at 5.86 Å. The real crystal's pattern can be another.", "It isn't an altermagnet, since a translation takes one spin's atoms to the other's, which makes the two spins' bands the same at every k-point. None of the orders that were searched is one."]}}